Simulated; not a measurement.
{"formula": "C13H17NO3S3", "space_group": "P-1", "property": "Bader charges", "method": {"name": "r²SCAN+rVV10, with Bader's analysis of the density", "program": "our DFT code", "known_error": "In our tests on over 100 crystals, our DFT code's and VASP's mean charges of an element differed by 0.01 e in the median, and by about 0.3 e at most, in perchlorates, where our DFT code's match a calculation with all the electrons."}, "notes": ["Sites are numbered by element in the order of the structure's list, and are given only where an element's atoms differ by 0.05 e or more.", "A Bader charge is not an oxidation state: in a salt it's usually smaller, and in an alloy it also counts how the atoms share the space.", "Our own script averages the atoms' charges, and gives any maximum of the density on a bond between two like atoms of a non-metal or metalloid to those atoms.", "The remaining notes are on the crystal's structure and ground state.", "In a crystal of molecules, the gap in r²SCAN+rVV10 was typically 35 to 45% narrower than by G₀W₀ in our tests."], "values": {"mean_charges_e": {"C": 0.04, "H": 0.11, "O": -1.32, "N": -1.43, "S": 1.01}, "charges_of_unlike_sites_e": {"C1": 0.53, "C2": -0.01, "C3": 0.0, "C4": -0.06, "C5": -0.01, "C6": -0.01, "C7": -0.03, "C8": -0.22, "C9": -0.03, "C10": 0.03, "C11": -0.03, "C12": 0.36, "C13": -0.07, "H1": 0.09, "H2": 0.04, "H3": 0.08, "H4": 0.01, "H5": 0.02, "H6": 0.04, "H7": 0.62, "H8": 0.06, "H9": 0.04, "H10": 0.48, "H11": 0.03, "H12": 0.06, "H13": 0.06, "H14": 0.04, "H15": 0.08, "H16": 0.05, "H17": 0.11, "O1": -1.18, "O2": -1.39, "O3": -1.4, "S1": -0.09, "S2": 3.19, "S3": -0.08}, "mean_basin_volumes_Å3": {"C": 9.3, "H": 5.9, "O": 16.5, "N": 13.3, "S": 20.4}}, "structure": {"cell": {"a": 6.281, "b": 10.308, "c": 11.204, "alpha": 99.05, "beta": 97.81, "gamma": 98.08}, "sites": [["C", "2i", 0.0221, 0.2235, 0.4662], ["C", "2i", 0.0035, 0.4067, 0.8565], ["C", "2i", 0.0333, 0.2331, 0.9778], ["C", "2i", 0.0872, 0.7928, 0.6675], ["C", "2i", 0.1402, 0.8161, 0.4513], ["C", "2i", 0.1279, 0.3423, 0.932], ["C", "2i", 0.1923, 0.8065, 0.0501], ["C", "2i", 0.2203, 0.6382, 0.174], ["C", "2i", 0.1744, 0.1588, 0.0509], ["C", "2i", 0.2673, 0.7086, 0.6765], ["C", "2i", 0.3198, 0.7436, 0.1267], ["C", "2i", 0.3456, 0.7526, 0.4694], ["C", "2i", 0.4378, 0.7659, 0.606], ["H", "2i", 0.0341, 0.2328, 0.2752], ["H", "2i", 0.0607, 0.7907, 0.3557], ["H", "2i", 0.0791, 0.4903, 0.8207], ["H", "2i", 0.1495, 0.1607, 0.4713], ["H", "2i", 0.0792, 0.0887, 0.0946], ["H", "2i", 0.1893, 0.9242, 0.4714], ["H", "2i", 0.2189, 0.3705, 0.5778], ["H", "2i", 0.2688, 0.8889, 0.013], ["H", "2i", 0.2019, 0.6046, 0.6358], ["H", "2i", 0.1809, 0.5501, 0.4319], ["H", "2i", 0.2647, 0.1015, 0.9907], ["H", "2i", 0.3023, 0.3763, 0.9553], ["H", "2i", 0.2934, 0.2268, 0.121], ["H", "2i", 0.3384, 0.7123, 0.7716], ["H", "2i", 0.4944, 0.7761, 0.1505], ["H", "2i", 0.4696, 0.8031, 0.4251], ["H", "2i", 0.4176, 0.2815, 0.3834], ["O", "2i", 0.1186, 0.361, 0.5011], ["O", "2i", 0.3024, 0.4219, 0.2499], ["O", "2i", 0.4011, 0.3815, 0.7165], ["N", "2i", 0.3117, 0.6102, 0.4142], ["S", "2i", 0.2153, 0.9655, 0.7284], ["S", "2i", 0.3719, 0.5638, 0.2797], ["S", "2i", 0.4771, 0.0594, 0.3214]], "relaxed_in": "r²SCAN+rVV10", "starting_structure": "a measured one from the Crystallography Open Database"}, "ground_state": {"method": "r²SCAN+rVV10", "program": "our DFT code", "energy_above_hull_meV_per_atom": 173, "magnetic_order": "none"}, "notes_on_the_results": {"notes": ["The remaining notes are on the crystal's structure and ground state.", "Its volume ends 16% smaller and its cell's c ends 7% shorter than in the measured structure from which it began. The calculation leaves out thermal and zero-point expansion."]}, "run_times": {"this_property": ["Our DFT code, r²SCAN+rVV10 single point with Bader charges (74 atoms, 72 k-points): 63 s on 16 vCPUs (Intel Xeon)."]}}